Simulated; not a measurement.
{"material": "Cr(110) on Ru-ended RuSi(111) (caesium chloride structure)", "family": "metal films on silicides and a germanide", "design": {"metal": "Cr(110)", "substrate": "RuSi(111):Ru"}, "interface": "Cr(110) on Ru-ended RuSi(111) (caesium chloride structure)", "metal_structure": "bcc", "model": "A clean film on a clean face, at 0 K. It is strained to a common cell with at least six of its atoms to a layer, and never to a smaller one or a multiple of that, even where the two lattices match, so it usually meets the face at many different sites. The work of adhesion is the work to part them, or twice the metal's surface energy if that is less. The contact angle follows from it by the Young–Dupré equation.", "method": "r²SCAN+rVV10 with PAW at 450 eV, in our DFT code. The learned potential PET-MAD searched for the face's reconstruction and the film's placing, and DFT relaxed the lowest that it found, with the ceramic's lower half held and the film's outer layers rigid. There is no dipole correction. Each material's crystal and surface energy, and an insulator's band edges, were calculated once beforehand, and aren't among this design's timed runs.", "check_against_measurements": {"summary": "No measurement of wetting was found for these crystals, so the values are unchecked. On insulating oxides and halides, the same method's changes were 0.73 J/m² off, against 0.84 for predicting none.", "properties": {}}, "warnings": ["This face's ending names its highest atoms, or an ionic crystal's highest cation, which needn't make up its whole outer plane.", "This method makes chromium far too magnetic, with 2.4 to 2.8 μB inside test films and a lattice constant of 2.945 Å in our DFT code, and 2.7 μB and 2.950 Å for the crystal in VASP, against a measured 0.62 μB and 2.884 Å (as quoted by Harris-Lee et al. 2021, arXiv:2103.02532). Held nonmagnetic, in cells of other strains, its surface energy was a quarter higher, and its work to part about 0.1 J/m² higher on three oxides and 1.0 higher on one nitride. So its values needn't be real chromium's.", "The pair was screened for reactions by a potential with no spin, which can miss this metal's."], "work_of_adhesion_J_per_m2": 4.03, "work_to_part_J_per_m2": 4.03, "work_to_part_before_sides_relax_J_per_m2": 4.38, "work_to_part_by_PET_MAD_J_per_m2": 4.2, "given_back_as_sides_relax_J_per_m2": {"film": 0.13, "ceramic": 0.22}, "contact_angle_degrees": 73, "metal_surface_energy_J_per_m2": 3.13, "ceramic_surface_energy_mean_of_both_faces_J_per_m2": 2.55, "first_layer_above_highest_ceramic_atom_angstrom": 1.95, "first_layer_to_nearest_ceramic_atom": {"Cr–Ru": {"least_angstrom": 2.26, "mean_angstrom": 2.58, "film_atoms": 22, "film_atoms_near_the_least": 12, "near_means_within_angstrom": 0.35}, "Cr–Si": {"least_angstrom": 2.62, "mean_angstrom": 2.87, "film_atoms": 22, "film_atoms_near_the_least": 17, "near_means_within_angstrom": 0.35}}, "in_the_top_angstrom_of_a_cell_of_the_bare_face": "1 Ru and 1 Si", "area_angstrom2": 131.8, "film_principal_strains": [0.0207, -0.0428], "angle_as_laid_between_film_shortest_in_plane_bond_and_face_shortest_repeat_degrees": 3.7, "k_mesh": [4, 2, 1], "crystals": ["RuSi is indexed in Pm-3m, with a = 2.908 Å, as DFT relaxed it. It started from the Materials Project's entry mp-381, which PET-MAD relaxed first."], "structure_relaxed_by_PET_MAD": {"cell_angstrom": [[0.0, 7.123, 0.0], [-18.507, 3.562, 0.0], [0.0, 0.0, 26.26]], "elements": ["Ru", "Ru", "Ru", "Ru", "Ru", "Ru", "Ru", "Ru", "Ru", "Si", "Si", "Si", "Si", "Si", "Si", "Si", "Si", "Si", "Ru", "Ru", "Ru", "Ru", "Ru", "Ru", "Ru", "Ru", "Ru", "Si", "Si", "Si", "Si", "Si", "Si", "Si", "Si", "Si", "Ru", "Ru", "Ru", "Ru", "Ru", "Ru", "Ru", "Ru", "Ru", "Si", "Si", "Si", "Si", "Si", "Si", "Si", "Si", "Si", "Ru", "Ru", "Ru", "Ru", "Ru", "Ru", "Ru", "Ru", "Ru", "Si", "Si", "Si", "Si", "Si", "Si", "Si", "Si", "Si", "Ru", "Ru", "Ru", "Ru", "Ru", "Ru", "Ru", "Ru", "Ru", "Si", "Si", "Si", "Si", "Si", "Si", "Si", "Si", "Si", "Cr", "Cr", "Cr", "Cr", "Cr", "Cr", "Cr", "Cr", "Cr", "Cr", "Cr", "Cr", "Cr", "Cr", "Cr", "Cr", "Cr", "Cr", "Cr", "Cr", "Cr", "Cr", "Cr", "Cr", "Cr", "Cr", "Cr", "Cr", "Cr", "Cr", "Cr", "Cr", "Cr", "Cr", "Cr", "Cr", "Cr", "Cr", "Cr", "Cr", "Cr", "Cr", "Cr", "Cr", "Cr", "Cr", "Cr", "Cr", "Cr", "Cr", "Cr", "Cr", "Cr", "Cr", "Cr", "Cr", "Cr", "Cr", "Cr", "Cr", "Cr", "Cr", "Cr", "Cr", "Cr", "Cr", "Cr", "Cr", "Cr", "Cr", "Cr", "Cr", "Cr", "Cr", "Cr", "Cr", "Cr", "Cr", "Cr", "Cr", "Cr", "Cr", "Cr", "Cr", "Cr", "Cr", "Cr", "Cr"], "positions_angstrom": [[-10.405, 8.188, 12.829], [-12.305, 4.649, 12.837], [-6.086, 1.187, 12.85], [-8.239, 4.78, 12.897], [-1.953, 1.305, 12.841], [-4.229, 4.915, 12.846], [-14.297, 8.245, 12.841], [-16.5, 4.786, 12.847], [0.018, 4.691, 12.833], [-14.443, 3.533, 12.67], [-16.378, 7.153, 12.442], [-10.254, 3.463, 12.457], [-12.365, 6.976, 12.111], [-6.173, 3.564, 12.35], [-8.22, 7.18, 12.351], [0.014, -0.044, 12.203], [-2.198, 3.707, 12.547], [-3.976, 7.26, 12.278], [-12.357, 2.364, 11.188], [-14.406, 5.87, 11.214], [-8.268, 2.377, 11.313], [-10.251, 5.892, 11.199], [-4.07, 2.464, 11.291], [-6.245, 5.94, 11.183], [-16.409, 9.488, 11.282], [0.017, 2.392, 11.171], [-2.035, 5.941, 11.222], [-10.296, 8.308, 10.424], [-12.347, 4.711, 10.415], [-6.187, 1.192, 10.441], [-8.224, 4.741, 10.421], [-2.038, 1.22, 10.423], [-4.117, 4.779, 10.417], [-14.393, 8.3, 10.419], [-16.462, 4.734, 10.424], [0.02, 4.743, 10.414], [-14.41, 3.549, 9.536], [-16.431, 7.138, 9.574], [-10.268, 3.545, 9.565], [-12.341, 7.1, 9.579], [-6.176, 3.535, 9.607], [-8.243, 7.158, 9.571], [0.018, -0.017, 9.587], [-2.067, 3.573, 9.552], [-4.112, 7.16, 9.622], [-12.338, 2.374, 8.771], [-14.394, 5.936, 8.771], [-8.225, 2.374, 8.771], [-10.282, 5.936, 8.771], [-4.113, 2.374, 8.771], [-6.169, 5.936, 8.771], [-16.451, 9.498, 8.771], [0.0, 2.374, 8.771], [-2.056, 5.936, 8.771], [-10.282, 8.311, 7.965], [-12.338, 4.749, 7.965], [-6.169, 1.187, 7.965], [-8.225, 4.749, 7.965], [-2.056, 1.187, 7.965], [-4.113, 4.749, 7.965], [-14.394, 8.311, 7.965], [-16.451, 4.749, 7.965], [0.0, 4.749, 7.965], [-14.394, 3.562, 7.002], [-16.45, 7.123, 7.002], [-10.282, 3.562, 7.002], [-12.338, 7.123, 7.002], [-6.169, 3.562, 7.002], [-8.225, 7.123, 7.002], [-18.507, 10.685, 7.002], [-2.056, 3.562, 7.002], [-4.112, 7.123, 7.002], [-12.338, 9.498, 6.351], [-14.394, 5.936, 6.351], [-8.225, 2.374, 6.351], [-10.281, 5.936, 6.351], [-4.112, 2.374, 6.351], [-6.169, 5.936, 6.351], [-16.45, 9.498, 6.351], [-18.507, 5.936, 6.351], [-2.056, 5.936, 6.351], [-10.281, 8.31, 5.5], [-12.338, 4.749, 5.5], [-6.169, 1.187, 5.5], [-8.225, 4.749, 5.5], [-2.056, 1.187, 5.5], [-4.112, 4.749, 5.5], [-14.394, 8.31, 5.5], [-16.45, 4.749, 5.5], [-18.507, 8.31, 5.5], [-19.223, 15.852, 14.911], [-20.887, 10.864, 14.838], [-22.514, 13.191, 14.538], [-25.898, 10.544, 14.809], [-24.295, 15.437, 14.799], [-27.515, 12.984, 14.7], [-29.19, 15.228, 14.82], [-32.607, 12.701, 14.918], [-30.932, 17.518, 14.679], [-34.259, 14.814, 14.905], [-17.501, 13.539, 14.727], [-16.568, 8.854, 14.665], [-18.376, 11.115, 14.742], [-19.942, 13.463, 14.803], [-23.398, 10.7, 14.754], [-21.628, 15.6, 14.898], [-25.093, 13.101, 14.806], [-26.723, 15.326, 15.09], [-30.116, 12.866, 14.69], [-28.303, 17.582, 14.723], [-31.811, 15.073, 14.928], [-33.497, 17.205, 14.709], [-17.475, 9.986, 16.708], [-19.16, 12.246, 16.673], [-20.845, 14.493, 16.746], [-24.185, 11.935, 16.68], [-22.546, 16.768, 16.739], [-25.87, 14.171, 16.808], [-27.586, 16.51, 16.804], [-30.909, 13.91, 16.749], [-29.248, 11.647, 16.662], [-32.627, 16.192, 16.744], [-34.304, 18.416, 16.631], [-18.293, 14.706, 16.729], [-20.011, 9.841, 16.781], [-21.702, 12.094, 16.663], [-25.028, 16.645, 16.766], [-23.369, 14.353, 16.693], [-26.731, 11.778, 16.676], [-28.432, 14.021, 16.725], [-31.751, 18.582, 16.696], [-30.07, 16.337, 16.695], [-33.463, 13.725, 16.801], [-16.652, 12.429, 16.724], [-19.158, 15.825, 18.677], [-20.84, 10.968, 18.677], [-22.523, 13.235, 18.677], [-25.888, 10.644, 18.677], [-24.206, 15.501, 18.677], [-27.57, 12.911, 18.677], [-29.253, 15.177, 18.677], [-32.618, 12.587, 18.677], [-30.935, 17.444, 18.677], [-34.3, 14.854, 18.677], [-17.476, 13.558, 18.677], [-16.634, 8.863, 18.678], [-18.317, 11.13, 18.678], [-19.999, 13.396, 18.678], [-23.364, 10.806, 18.678], [-21.682, 15.663, 18.678], [-25.047, 13.073, 18.678], [-26.729, 15.339, 18.678], [-30.094, 12.749, 18.678], [-28.412, 17.606, 18.678], [-31.776, 15.015, 18.678], [-33.459, 17.282, 18.678], [-17.476, 9.997, 20.76], [-19.158, 12.263, 20.76], [-20.84, 14.53, 20.76], [-24.206, 11.939, 20.76], [-22.523, 16.796, 20.76], [-25.888, 14.206, 20.76], [-27.57, 16.472, 20.76], [-30.935, 13.882, 20.76], [-29.253, 11.616, 20.76], [-32.618, 16.149, 20.76], [-34.3, 18.415, 20.76], [-18.317, 14.692, 20.76], [-19.999, 9.835, 20.76], [-21.682, 12.101, 20.76], [-25.047, 16.634, 20.76], [-23.364, 14.368, 20.76], [-26.729, 11.778, 20.76], [-28.412, 14.044, 20.76], [-31.776, 18.577, 20.76], [-30.094, 16.311, 20.76], [-33.459, 13.72, 20.76], [-16.634, 12.425, 20.76]]}, "structure_relaxed_by_DFT": {"cell_angstrom": [[0.0, 7.123, 0.0], [-18.507, 3.562, 0.0], [0.0, 0.0, 26.26]], "elements": ["Ru", "Ru", "Ru", "Ru", "Ru", "Ru", "Ru", "Ru", "Ru", "Si", "Si", "Si", "Si", "Si", "Si", "Si", "Si", "Si", "Ru", "Ru", "Ru", "Ru", "Ru", "Ru", "Ru", "Ru", "Ru", "Si", "Si", "Si", "Si", "Si", "Si", "Si", "Si", "Si", "Ru", "Ru", "Ru", "Ru", "Ru", "Ru", "Ru", "Ru", "Ru", "Si", "Si", "Si", "Si", "Si", "Si", "Si", "Si", "Si", "Ru", "Ru", "Ru", "Ru", "Ru", "Ru", "Ru", "Ru", "Ru", "Si", "Si", "Si", "Si", "Si", "Si", "Si", "Si", "Si", "Ru", "Ru", "Ru", "Ru", "Ru", "Ru", "Ru", "Ru", "Ru", "Si", "Si", "Si", "Si", "Si", "Si", "Si", "Si", "Si", "Cr", "Cr", "Cr", "Cr", "Cr", "Cr", "Cr", "Cr", "Cr", "Cr", "Cr", "Cr", "Cr", "Cr", "Cr", "Cr", "Cr", "Cr", "Cr", "Cr", "Cr", "Cr", "Cr", "Cr", "Cr", "Cr", "Cr", "Cr", "Cr", "Cr", "Cr", "Cr", "Cr", "Cr", "Cr", "Cr", "Cr", "Cr", "Cr", "Cr", "Cr", "Cr", "Cr", "Cr", "Cr", "Cr", "Cr", "Cr", "Cr", "Cr", "Cr", "Cr", "Cr", "Cr", "Cr", "Cr", "Cr", "Cr", "Cr", "Cr", "Cr", "Cr", "Cr", "Cr", "Cr", "Cr", "Cr", "Cr", "Cr", "Cr", "Cr", "Cr", "Cr", "Cr", "Cr", "Cr", "Cr", "Cr", "Cr", "Cr", "Cr", "Cr", "Cr", "Cr", "Cr", "Cr", "Cr", "Cr"], "positions_angstrom": [[-10.341, 8.192, 12.775], [-12.296, 4.65, 12.834], [-6.112, 1.211, 12.799], [-8.27, 4.775, 12.906], [-1.924, 1.339, 12.816], [-4.193, 4.947, 12.834], [-14.244, 8.283, 12.842], [-16.497, 4.776, 12.844], [0.004, 4.678, 12.819], [-14.448, 3.558, 12.681], [-16.37, 7.165, 12.405], [-10.267, 3.457, 12.402], [-12.333, 6.989, 12.112], [-6.191, 3.588, 12.354], [-8.227, 7.149, 12.264], [0.016, -0.064, 12.178], [-2.194, 3.718, 12.527], [-3.962, 7.288, 12.297], [-12.346, 2.375, 11.168], [-14.408, 5.883, 11.208], [-8.258, 2.41, 11.241], [-10.26, 5.887, 11.155], [-4.061, 2.469, 11.279], [-6.255, 5.912, 11.179], [-16.413, 9.496, 11.252], [0.038, 2.382, 11.142], [-2.042, 5.953, 11.19], [-10.296, 8.322, 10.4], [-12.355, 4.716, 10.409], [-6.189, 1.197, 10.416], [-8.228, 4.729, 10.42], [-2.039, 1.225, 10.413], [-4.121, 4.772, 10.413], [-14.4, 8.306, 10.42], [-16.449, 4.736, 10.418], [0.024, 4.741, 10.418], [-14.408, 3.553, 9.505], [-16.423, 7.144, 9.575], [-10.274, 3.542, 9.532], [-12.349, 7.105, 9.593], [-6.156, 3.53, 9.591], [-8.237, 7.162, 9.583], [0.023, -0.022, 9.587], [-2.066, 3.571, 9.526], [-4.127, 7.17, 9.655], [-12.338, 2.374, 8.771], [-14.394, 5.936, 8.771], [-8.225, 2.374, 8.771], [-10.282, 5.936, 8.771], [-4.113, 2.374, 8.771], [-6.169, 5.936, 8.771], [-16.451, 9.498, 8.771], [0.0, 2.374, 8.771], [-2.056, 5.936, 8.771], [-10.282, 8.311, 7.965], [-12.338, 4.749, 7.965], [-6.169, 1.187, 7.965], [-8.225, 4.749, 7.965], [-2.056, 1.187, 7.965], [-4.113, 4.749, 7.965], [-14.394, 8.311, 7.965], [-16.451, 4.749, 7.965], [0.0, 4.749, 7.965], [-14.394, 3.562, 7.002], [-16.45, 7.123, 7.002], [-10.282, 3.562, 7.002], [-12.338, 7.123, 7.002], [-6.169, 3.562, 7.002], [-8.225, 7.123, 7.002], [-18.507, 10.685, 7.002], [-2.056, 3.562, 7.002], [-4.112, 7.123, 7.002], [-12.338, 9.498, 6.351], [-14.394, 5.936, 6.351], [-8.225, 2.374, 6.351], [-10.281, 5.936, 6.351], [-4.112, 2.374, 6.351], [-6.169, 5.936, 6.351], [-16.45, 9.498, 6.351], [-18.507, 5.936, 6.351], [-2.056, 5.936, 6.351], [-10.281, 8.31, 5.5], [-12.338, 4.749, 5.5], [-6.169, 1.187, 5.5], [-8.225, 4.749, 5.5], [-2.056, 1.187, 5.5], [-4.112, 4.749, 5.5], [-14.394, 8.31, 5.5], [-16.45, 4.749, 5.5], [-18.507, 8.31, 5.5], [-19.19, 15.825, 15.031], [-20.899, 10.88, 14.911], [-22.521, 13.217, 14.544], [-25.906, 10.595, 14.833], [-24.291, 15.457, 14.871], [-27.534, 12.995, 14.767], [-29.18, 15.234, 14.882], [-32.608, 12.689, 15.018], [-30.917, 17.498, 14.722], [-34.294, 14.867, 15.019], [-17.493, 13.567, 14.768], [-16.577, 8.909, 14.671], [-18.377, 11.099, 14.772], [-19.951, 13.459, 14.891], [-23.393, 10.706, 14.794], [-21.648, 15.633, 14.996], [-25.059, 13.086, 14.892], [-26.722, 15.354, 15.162], [-30.133, 12.882, 14.724], [-28.372, 17.602, 14.819], [-31.839, 15.061, 15.01], [-33.507, 17.266, 14.778], [-17.483, 10.004, 16.964], [-19.165, 12.259, 16.935], [-20.849, 14.512, 16.989], [-24.207, 11.937, 16.92], [-22.542, 16.78, 16.976], [-25.884, 14.198, 17.017], [-27.579, 16.5, 17.014], [-30.926, 13.921, 16.98], [-29.256, 11.646, 16.898], [-32.621, 16.189, 16.978], [-34.308, 18.435, 16.922], [-18.309, 14.704, 16.966], [-20.01, 9.846, 17.004], [-21.7, 12.094, 16.909], [-25.037, 16.646, 16.991], [-23.366, 14.358, 16.942], [-26.734, 11.785, 16.934], [-28.427, 14.045, 16.972], [-31.769, 18.6, 16.937], [-30.089, 16.344, 16.946], [-33.472, 13.733, 17.021], [-16.653, 12.438, 16.96], [-19.162, 15.835, 19.052], [-20.844, 10.978, 19.052], [-22.527, 13.244, 19.052], [-25.892, 10.654, 19.052], [-24.21, 15.511, 19.052], [-27.574, 12.92, 19.052], [-29.257, 15.187, 19.052], [-32.622, 12.597, 19.052], [-30.939, 17.454, 19.052], [-34.304, 14.863, 19.052], [-17.48, 13.568, 19.052], [-16.638, 8.873, 19.052], [-18.321, 11.14, 19.052], [-20.003, 13.406, 19.052], [-23.368, 10.816, 19.052], [-21.686, 15.673, 19.052], [-25.051, 13.082, 19.052], [-26.733, 15.349, 19.052], [-30.098, 12.759, 19.052], [-28.416, 17.616, 19.052], [-31.78, 15.025, 19.052], [-33.463, 17.292, 19.052], [-17.48, 10.006, 21.134], [-19.162, 12.273, 21.134], [-20.844, 14.54, 21.134], [-24.21, 11.949, 21.134], [-22.527, 16.806, 21.134], [-25.892, 14.216, 21.134], [-27.574, 16.482, 21.134], [-30.939, 13.892, 21.134], [-29.257, 11.625, 21.134], [-32.622, 16.158, 21.134], [-34.304, 18.425, 21.134], [-18.321, 14.701, 21.134], [-20.003, 9.844, 21.134], [-21.686, 12.111, 21.134], [-25.051, 16.644, 21.134], [-23.368, 14.378, 21.134], [-26.733, 11.787, 21.134], [-28.416, 14.054, 21.134], [-31.78, 18.587, 21.134], [-30.098, 16.32, 21.134], [-33.463, 13.73, 21.134], [-16.638, 12.435, 21.134]]}, "run_times": ["search of a film's placings with PET-MAD (178 atoms): 149 s on 16 vCPUs (AMD EPYC).", "r²SCAN+rVV10 relaxation of a slab in our DFT code (178 atoms): 1,052 s on 60 vCPUs (AMD EPYC).", "r²SCAN+rVV10 relaxation of a slab in our DFT code, 6 runs (88 to 90 atoms): 79 to 2,266 s each on 16 vCPUs (AMD EPYC, Intel Xeon)."]}